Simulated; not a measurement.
{"formula": "Ag2CdI4", "space_group": "I-42m", "property": "Seebeck coefficient against doping and temperature", "of": {"carriers": "holes"}, "method": {"name": "Boltzmann equation at a constant relaxation time, on HSE06's bands with spin–orbit coupling, as our own script fitted them to its levels and r²SCAN's", "program": "The DFT code and BoltzTraP2 26.3.1", "known_error": "In our only tests with gaps over 1 eV in r²SCAN, on three oxides and TiCoSb, whose gaps reach 2.2 eV, it fell short of all 14 measured coefficients, typically by a third."}, "notes": ["BoltzTraP2 interpolated the bands from 84 k-points that symmetry leaves distinct, and misses further points near the edges by about 1 meV.", "Each mass is that of one parabolic band with as many holes and the same conductivity or Seebeck coefficient.", "The values without an axis are for grains of all orientations side by side.", "While one sign of carrier conducts, the coefficient depends on how the relaxation time changes with energy, and not on its length. The second set of values has scattering in proportion to the density of states, which in doped crystals missed measurements by more, nearly always falling short, and sometimes had the wrong sign.", "The highest power factor is sought among the dopings of 10¹⁷ to 10²¹ per cm³ that give the coefficient the carriers' own sign, and leave the Fermi level within 0.5 eV of the gap.", "Doping only moves the Fermi level in the static crystal's bands, which is crude at 10²¹ per cm³. Phonon drag and polarons are left out, and whether the crystal can be so doped or so heated isn't calculated.", "The remaining notes are on the crystal's structure and ground state.", "r²SCAN+rVV10 puts Cu's and Ag's filled d levels too high, so such a compound's gap is typically 1 to 2 eV too narrow, and can close.", "With spin–orbit coupling a gap in r²SCAN+rVV10 is usually too narrow, so it needn't be nearer the real one than the gap without."], "structure": {"cell": {"a": 6.386, "c": 12.574}, "sites": [["Ag", "4d", 0, 0.5, 0.25], ["Cd", "2a", 0, 0, 0], ["I", "8i", 0.2339, 0.2339, 0.384]], "relaxed_in": "r²SCAN+rVV10", "starting_structure": "a calculated one from the Materials Project"}, "values": {"net_doping_per_cm3": [1e+18, 1e+19, 1e+20, 1e+21], "seebeck_coefficient_microvolt_per_K": {"300 K": [501, 311, 153, 46], "600 K": [623, 426, 238, 89], "900 K": [683, 485, 291, 120]}, "seebeck_coefficient_with_scattering_by_density_of_states_microvolt_per_K": {"300 K": [391, 206, 89, 20], "600 K": [530, 335, 164, 44], "900 K": [601, 404, 217, 65]}, "seebeck_coefficient_by_axis_microvolt_per_K": {"a": {"300 K": [494, 305, 152, 46], "600 K": [621, 424, 238, 89], "900 K": [683, 485, 291, 121]}, "c": {"300 K": [517, 324, 156, 45], "600 K": [626, 429, 239, 87], "900 K": [683, 485, 290, 118]}}, "conductivity_over_relaxation_time_1e18_per_ohm_m_s": {"300 K": [0.031, 0.31, 2.9, 26], "600 K": [0.029, 0.29, 2.8, 26], "900 K": [0.027, 0.27, 2.7, 24]}, "conductivity_over_relaxation_time_by_axis_1e18_per_ohm_m_s": {"a": {"300 K": [0.033, 0.32, 3.0, 27], "600 K": [0.029, 0.29, 2.9, 26], "900 K": [0.028, 0.27, 2.7, 24]}, "c": {"300 K": [0.028, 0.28, 2.8, 25], "600 K": [0.027, 0.27, 2.7, 24], "900 K": [0.026, 0.26, 2.6, 23]}}, "fermi_level_below_the_valence_band_top_eV": {"300 K": [-0.08, -0.01, 0.07, 0.26], "600 K": [-0.22, -0.1, 0.03, 0.25], "900 K": [-0.4, -0.22, -0.03, 0.23]}, "conductivity_mass_in_electron_masses": {"300 K": [0.9, 0.92, 0.97, 1.1], "600 K": [0.98, 0.98, 1.0, 1.1], "900 K": [1.0, 1.0, 1.1, 1.2]}, "seebeck_mass_in_electron_masses": {"300 K": [1.1, 1.1, 1.4, 1.5], "600 K": [1.4, 1.4, 1.4, 1.6], "900 K": [1.4, 1.4, 1.5, 1.5]}, "highest_power_factor_over_relaxation_time_1e10_W_per_m_K2_s": {"300 K": 7.4, "600 K": 21, "900 K": 36}, "doping_at_that_power_factor_per_cm3": {"300 K": 2e+20, "600 K": 5e+20, "900 K": 7e+20}, "seebeck_coefficient_at_that_power_factor_microvolt_per_K": {"300 K": 113, "600 K": 128, "900 K": 148}, "gap_of_these_bands_eV": 2.53}, "ground_state": {"method": "r²SCAN+rVV10", "program": "dft", "energy_above_hull_meV_per_atom": 21, "magnetic_order": "none"}, "notes_on_the_results": {"notes": ["The bands are r²SCAN's, corrected by a fit to HSE06's own levels at 35 k-points. Near the edges the fit misses a point that is left out of it by about 1 meV, on average.", "The bands have a gap of 2.53 eV, against a gap of 1.97 eV in r²SCAN with spin–orbit coupling.", "Within 0.3 eV of their top, the valence bands have maxima at Γ (one valley) and at Γ (one valley, 0.06 eV lower)."]}, "run_times": {"this_property": ["r²SCAN single point, 2 runs (7 atoms): 9 s (32 k-points) and 11 s (147 k-points) on 4 vCPUs (AMD EPYC).", "r²SCAN single point with band energies, 2 runs (7 atoms, 32 k-points): 7 s (bands at 3 k-points) and 20 s (bands at 39 k-points) on 4 vCPUs (AMD EPYC).", "r²SCAN+SOC single point with band energies, 3 runs (7 atoms, 32 k-points): from 8 s (bands at 22 k-points) to 19 s (bands at 20 k-points) on 16 vCPUs, summing to 43 s.", "r²SCAN+SOC single point with band energies (7 atoms, 32 k-points, bands at 5 k-points): 46 s on 4 vCPUs (Intel Xeon).", "Gaussian-process model of a hybrid's correction to the bands, 3 runs: 1 to 2 s each on 4 vCPUs (AMD EPYC), summing to 5 s.", "HSE06+SOC single point with band energies, 2 runs (7 atoms, 16 k-points, light settings): 75 s (bands at 12 k-points) and 6.5 min (bands at 18 k-points) on 16 vCPUs.", "BoltzTraP2, band interpolation and Boltzmann transport (7 atoms, 10 bands, 84 irreducible k-points): 6 s on 4 vCPUs (AMD EPYC).", "BoltzTraP2, band interpolation and search for valleys (7 atoms, 10 bands, 84 irreducible k-points): 3 s on 4 vCPUs (AMD EPYC).", "Together these used 2.4 vCPU-hours."]}}